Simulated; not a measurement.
{"formula": "La7IrI12", "space_group": "R-3", "property": "Mössbauer parameters", "of": {"nucleus": "193Ir"}, "method": {"name": "r²SCAN+rVV10", "program": "dft", "known_error": "These runs use the DFT code's usual PAW data, as the ground state did."}, "notes": ["The hyperfine field rests on the calculated magnetic order, leaves out its orbital and dipolar parts, which can be as large, and isn't given as a value. It has hardly been tested at this nucleus, and may be several times off.", "Spin–orbit coupling is left out, which can move the gradients at and beside Ir and I. In our tests it moved some heavy elements' by next to nothing, and Bi's in Bi₂Se₃ by over half.", "The gradients are those of the magnetic state, whose order, uneven filling of the orbitals or slight distortion can give a site a gradient or an asymmetry that the structure's symmetry forbids.", "The remaining notes are on the crystal's structure and ground state.", "r²SCAN+rVV10 can choose the wrong magnetic order, or give one to a crystal that really has none."], "caution": "The crystal's structure or ground state is in some doubt; see the notes after the results.", "values": {"sites": {"Ir": {"isomer_shift_mm_per_s": 3.66, "quadrupole_splitting_mm_per_s": 7.23, "Vzz_1e21_V_per_m2": 46.4, "asymmetry": 0.25, "Vzz_axis": "towards a neighbouring La", "contact_hyperfine_field_T": null}}}, "structure": {"cell": {"a": 16.152, "c": 10.912}, "sites": [["La", "3a", 0, 0, 0], ["La", "18f", 0.0447, 0.1609, 0.3471], ["Ir", "3b", 0, 0, 0.5], ["I", "18f", 0.02, 0.5883, 0.164], ["I", "18f", 0.053, 0.1905, 0.8443]], "relaxed_in": "r²SCAN+rVV10", "starting_structure": "a calculated one from the Alexandria database"}, "ground_state": {"method": "r²SCAN+rVV10", "program": "dft", "energy_above_hull_meV_per_atom": 16, "magnetic_order": "antiferromagnetic"}, "notes_on_the_results": {"notes": ["The parameters are for atoms at rest. Velocities are for the γ ray of 73 keV. The splitting has the sign of eQVzz, for the ground level's tabulated quadrupole moment Q of +751 mb (Stone, IAEA, INDC(NDS)-0833, 2021).", "At Ir the calculation gives a contact hyperfine field of size 31.1 T.", "The isomer shift is against Ir metal, from the density at the nucleus by a straight line that is fitted to the measured shifts of 7 sites. So few sites make the known error itself unsure, and five of them are complex ions, which we calculated in salts of our own choice.", "The remaining notes are on the crystal's structure and ground state.", "In its magnetic order, a distortion strains the crystal by up to 0.9% and shifts atoms by up to 0.08 Å, which is averaged out in the structure that is given.", "The ground state's band edges weren't searched for again with spin–orbit coupling, so its gap with that may be too wide.", "In r²SCAN+rVV10, a gap as narrow as this crystal's is often half the real one, or less."]}, "run_times": {"this_property": ["r²SCAN+rVV10 single point with electric field gradients (40 atoms, 80 k-points, spin-polarised): 8.7 min on 60 vCPUs (Intel Xeon)."]}}